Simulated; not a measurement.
{"formula": "RbLi3Se2", "space_group": "C2/m", "property": "band gap", "method": {"name": "HSE06, without phonons or spin–orbit coupling, but for the values that name the coupling", "program": "dft", "known_error": "In our tests on 150 semiconductors to which it gave 1 to 4 eV, HSE06 missed the measured gap by 0.3 eV on average, and was up to about 1 eV too narrow in ionic ones."}, "notes": ["HSE06's band edges were sought on its k-mesh, at points where the ground state's bands lie at or near their edges, and where its own levels pointed to a narrower gap. So a place that symmetry doesn't fix is usually taken from those bands, and is only rough.", "Coordinates of k are in the reciprocal axes of the conventional cell."], "structure": {"cell": {"a": 16.7, "b": 4.345, "c": 8.515, "beta": 114.63}, "sites": [["Rb", "4i", 0.1309, 0, 0.0432], ["Li", "4i", 0.0623, 0, 0.394], ["Li", "4i", 0.3111, 0, 0.5411], ["Li", "4i", 0.4018, 0, 0.3626], ["Se", "4i", 0.1976, 0, 0.6659], ["Se", "4i", 0.477, 0, 0.7352]], "relaxed_in": "r²SCAN", "starting_structure": "a calculated one, made by putting other elements into a structure from the Materials Project or the Crystallography Open Database and relaxing it with the learned potential PET-OMat"}, "values": {"band_gap_eV": 3.51, "gap_type": "indirect, but nearly direct", "valence_top_at": "near k = (0.36, 0.14, −0.03)", "conduction_bottom_at": "Γ", "least_direct_gap_eV": 3.52, "least_direct_gap_at": "Γ", "band_gap_with_spin_orbit_eV": 3.46}, "ground_state": {"method": "r²SCAN", "program": "dft", "energy_above_hull_meV_per_atom": 38, "band_gap_eV": 3.21, "magnetic_order": "none"}, "notes_on_the_results": {"notes": ["At their nearest, the two edges' k-points lie 0.24 Å⁻¹ apart.", "The gap with spin–orbit coupling is HSE06's, less the 0.05 eV that the coupling takes from the gap in r²SCAN on this structure."]}, "run_times": {"this_property": ["HSE06 single point with band energies (12 atoms, 30 k-points, bands at 5 k-points): 19 s on 16 vCPUs (Intel Xeon).", "r²SCAN+SOC single point with band energies (12 atoms, 36 k-points, with a search for the band edges over many further k-points): 11 s on 16 vCPUs (Intel Xeon).", "Together these used 8.0 vCPU-minutes.", "Of these, the runs added for a study of the band edges with spin–orbit coupling (methods run: r²SCAN+SOC) used 2.9 vCPU-minutes.", "A calculation may also rest on runs that weren't added for it."]}}